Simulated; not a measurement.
{"formula": "Hf2Au", "space_group": "I4/mmm", "property": "relaxed structure and ground state", "method": {"name": "BEEF-vdW", "program": "VASP 6.6.1", "in_general": "The crystal is relaxed with density functional theory in VASP, a plane-wave PAW code, using BEEF-vdW, a nonlocal van der Waals functional that was trained on molecules, solids and surfaces, with spin. DFT starts from a learned potential's guess (PET-MAD or PET-OMat) where that lies near the starting structure, and from the starting structure too where the guess goes far. A few collinear magnetic orders are tried wherever a moment survives, and the relaxation keeps the starting symmetry unless such an order lowers it. All this is at 0 K, for perfectly ordered crystals, without zero-point energy, spin–orbit coupling or a Hubbard U. VASP gives the energies, forces and stresses, and our own optimiser moves the atoms and the cell, with the stress corrected for the finite cutoff."}, "values": {"volume_Å3_per_atom": 20.76, "density_g_per_cm3": 14.77, "formation_energy_eV_per_atom": -0.397, "band_gap_eV": 0.0, "magnetic_order": "none"}, "structure": {"cell": {"a": 3.251, "c": 11.784}, "sites": [["Hf", "4e", 0, 0, 0.3366], ["Au", "2a", 0, 0, 0]], "relaxed_in": "BEEF-vdW", "starting_structure": "a measured one from the Crystallography Open Database", "before_relaxation": {"space_group": "I4/mmm", "cell": {"a": 3.231, "c": 11.606}, "sites": [["Hf", "4e", 0, 0, 0.34], ["Au", "2a", 0, 0, 0]]}}, "measured": ["Measured at an unlisted temperature: a = 3.231 Å and c = 11.606 Å (Transactions of the Metallurgical Society of AIME 224, 195, 1962; COD 1510176). The relaxed volume is 2.8% larger. In the measured cell, the relaxed fractional coordinates put every atom within 0.04 Å of its measured place."], "notes_on_the_results": {"notes": ["Relaxed Hf₂Au: space group I4/mmm, 3 atoms in the primitive cell, 20.76 Å³ per atom, 14.77 g/cm³", "Neighbours: Hf has 4 Au at 3.00 Å and 8 Hf (4 at 3.07 and 4 at 3.25 Å) [cuboctahedron]. Au has 8 Hf at 3.00 Å and 4 Au at 3.25 Å [cuboctahedron].", "Formation energy: −0.397 eV per atom, from hcp Hf (space group P6_3/mmc) and fcc Au (space group Fm-3m).", "Magnetism: no moments. No lower state came from starting with parallel spins.", "Band gap (BEEF-vdW): none, so it is a metal. The density of states at the Fermi level, averaged over about 0.1 eV, is 0.37 per eV per atom."]}, "run_times": {"this_calculation": ["VASP, BEEF-vdW single point, 3 runs (3 atoms, light settings): from 17 s (400 k-points) to 40 s (64 k-points, spin-polarised) on 16 vCPUs, summing to 80 s.", "The learned potential PET-OMat, finite-difference Hessian to precondition DFT's relaxation, 2 runs (3 atoms): 9 to 10 s each on 4 vCPUs (Intel Xeon).", "VASP, BEEF-vdW relaxation, 2 runs (3 atoms, 4 steps): 83 s (400 k-points) and 2.5 min (1,728 k-points) on 16 vCPUs.", "VASP, BEEF-vdW single point with band energies (3 atoms, 800 k-points, bands at 172 k-points): 46 s on 16 vCPUs (Intel Xeon).", "Together these used 97 vCPU-minutes."]}}